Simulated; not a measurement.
{"formula": "Sc4Mo2Zn3C3", "space_group": "C2/c", "property": "orbital make-up of the electronic states", "method": {"name": "r²SCAN, with Löwdin's projections of the states", "program": "our DFT code", "known_error": "In our tests on 61 crystals, our DFT code and VASP agreed within 0.05 eV on a centre and 1 point on a share nine times in ten, but another choice of orbitals often changes a share by 10 to 60% of itself, and typically moves a centre by 0.1 eV, or by 0.3 for an early metal's d and 0.7 for a metal's p."}, "notes": ["Our DFT code projects the states on free atoms' orbitals, made orthogonal by Löwdin's method, and our own script averages over energy, so counts and shares are approximate.", "A shell's centre is the mean energy of the middle 80% of its filled states, over all its element's atoms, and its marks are the means around their 10% and 90% points. Its count includes its share of the bonds, so a formally empty shell has one too.", "In our tests against measurement (in arXiv:1505.05245 and arXiv:2007.11150), r²SCAN put the d states of Zn and Cd 1.6 to 3.2 eV too high.", "Energies are from the Fermi level, and states are counted down to −17 eV. A shell may have gaps between its marks, so its centre is a mean and needn't be a level. Weight in a distant band can pull a mark far out, and the centre too.", "Densities of states are of both spins, and are converged to about 5%, except beside narrow peaks and in dips. Those at the Fermi level are averaged over about 0.1 eV, so beside a steep edge they take in its tail.", "The rest of the states lies in shells that aren't named, such as most elements' outer s, or in no orbital, as between the atoms. Most metals' empty p shells aren't projected on, so their neighbours' counts and shares take in part of that weight.", "The d shell of Sc is wide enough to take in part of the neighbours' states, so its weight in the filled states and at the Fermi level can be too high."], "structure": {"cell": {"a": 9.656, "b": 5.611, "c": 14.022, "beta": 104.65}, "sites": [["Sc", "8f", 0.1178, 0.07, 0.0973], ["Sc", "8f", 0.2081, 0.092, 0.4027], ["Mo", "8f", 0.0634, 0.411, 0.9294], ["Zn", "4e", 0, 0.8413, 0.25], ["Zn", "8f", 0.1289, 0.4543, 0.248], ["C", "4c", 0.25, 0.25, 0], ["C", "8f", 0.0791, 0.2614, 0.4998]], "relaxed_in": "r²SCAN", "starting_structure": "a calculated one from the Open Quantum Materials Database"}, "values": {"filled_shells": {"Sc 3d": {"electrons_per_atom": 1.9, "centre_eV": -2.04, "lower_mark_eV": null, "upper_mark_eV": -0.3}, "Mo 4d": {"electrons_per_atom": 5.2, "centre_eV": -2.81, "lower_mark_eV": null, "upper_mark_eV": -0.5}, "Zn 3d": {"electrons_per_atom": 9.9, "centre_eV": -7.03, "lower_mark_eV": -7.5, "upper_mark_eV": -6.7}, "C 2p": {"electrons_per_atom": 3.3, "centre_eV": -3.47, "lower_mark_eV": -4.8, "upper_mark_eV": -1.7}}, "states_at_the_fermi_level_per_eV_per_atom": 0.48, "mean_states_per_eV_per_atom_in_ranges_from_the_fermi_level": {"−1.5 to 0 eV": 0.65, "−0.3 to 0 eV": 0.49, "0 to 0.3 eV": 0.43, "0 to 1.5 eV": 0.39}, "shares_at_the_fermi_level_percent": {"Sc 3d": 42, "Mo 4d": 26, "C 2p": 10, "Zn 3d": 1, "the rest": 21}, "states_at_the_fermi_level_per_eV_per_atom_of_its_element": {"Sc 3d": 0.6, "Mo 4d": 0.75, "Zn 3d": 0.01, "C 2p": 0.19}}, "ground_state": {"method": "r²SCAN", "program": "our DFT code", "energy_above_hull_meV_per_atom": 46, "magnetic_order": "none"}, "notes_on_the_results": {"notes": ["Part of Sc 3d lies far down, among the s bands, which pull its lower mark down to −6.7 eV, so that isn't given as a value.", "Part of Mo 4d lies far down, among the s bands, which pull its lower mark down to −6.9 eV, so that isn't given as a value.", "Within 1.5 eV of the Fermi level the density of states, per eV and atom and averaged over about 0.1 eV, is highest (0.82) at −0.85 eV. It stays above half of that from −1.48 to +0.23 eV. Within 1.5 eV of the Fermi level it is lowest (0.22) at +1.25 eV."]}, "run_times": {"this_property": ["Our DFT code, r²SCAN single point with density of states (24 atoms, 8×8×8 k-mesh, 14×14×14 k-mesh for the density of states): 4.2 min on 16 vCPUs (AMD EPYC)."]}}